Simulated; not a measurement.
{"formula": "Sr2Ir3CuGe4", "space_group": "P-4m2", "property": "orbital make-up of the electronic states", "method": {"name": "r²SCAN, with Löwdin's projections of the states", "program": "our DFT code", "known_error": "In our tests on 61 crystals, our DFT code and VASP agreed within 0.05 eV on a centre and 1 point on a share nine times in ten, but another choice of orbitals often changes a share by 10 to 60% of itself, and typically moves a centre by 0.1 eV, or by 0.3 for an early metal's d and 0.7 for a metal's p."}, "notes": ["Our DFT code projects the states on free atoms' orbitals, made orthogonal by Löwdin's method, and our own script averages over energy, so counts and shares are approximate.", "A shell's centre is the mean energy of the middle 80% of its filled states, over all its element's atoms, and its marks are the means around their 10% and 90% points. Its count includes its share of the bonds, so a formally empty shell has one too.", "Energies are from the Fermi level, and states are counted down to −12 eV, or −17 for Ge 4s and Ge 4p. A shell may have gaps between its marks, so its centre is a mean and needn't be a level. Weight in a distant band can pull a mark far out, and the centre too.", "Densities of states are of both spins, and are converged to about 5%, except beside narrow peaks and in dips. Those at the Fermi level are averaged over about 0.1 eV, so beside a steep edge they take in its tail.", "The rest of the states lies in shells that aren't named, such as most elements' outer s, or in no orbital, as between the atoms. Most metals' empty p shells aren't projected on, so their neighbours' counts and shares take in part of that weight.", "The empty d shell of Sr is projected on for the shares, and not for the counts.", "The d shell of Sr is wide enough to take in part of the neighbours' states, so its weight at the Fermi level can be too high.", "These states are calculated without spin–orbit coupling, which would split Ir 5d."], "structure": {"cell": {"a": 4.329, "c": 10.065}, "sites": [["Sr", "2g", 0, 0.5, 0.2507], ["Ir", "1a", 0, 0, 0], ["Ir", "2g", 0, 0.5, 0.6252], ["Cu", "1b", 0.5, 0.5, 0], ["Ge", "1c", 0.5, 0.5, 0.5], ["Ge", "1d", 0, 0, 0.5], ["Ge", "2g", 0, 0.5, 0.8742]], "relaxed_in": "r²SCAN", "starting_structure": "a calculated one from the Alexandria database"}, "values": {"filled_shells": {"Ir 5d": {"electrons_per_atom": 8.2, "centre_eV": -2.86, "lower_mark_eV": -5.0, "upper_mark_eV": -1.1}, "Cu 3d": {"electrons_per_atom": 9.7, "centre_eV": -3.4, "lower_mark_eV": -4.3, "upper_mark_eV": -2.5}, "Ge 4s": {"electrons_per_atom": 1.5, "centre_eV": -9.2, "lower_mark_eV": -10.8, "upper_mark_eV": -3.8}, "Ge 4p": {"electrons_per_atom": 3.0, "centre_eV": -3.66, "lower_mark_eV": -6.1, "upper_mark_eV": -0.6}}, "states_at_the_fermi_level_per_eV_per_atom": 0.53, "mean_states_per_eV_per_atom_in_ranges_from_the_fermi_level": {"−1.5 to 0 eV": 0.49, "−0.3 to 0 eV": 0.52, "0 to 0.3 eV": 0.61, "0 to 1.5 eV": 0.44}, "shares_at_the_fermi_level_percent": {"Ir 5d": 36, "Ge 4p": 33, "Sr 4d": 17, "Ge 4s": 3, "Cu 3d": 2, "the rest": 8}, "states_at_the_fermi_level_per_eV_per_atom_of_its_element": {"Sr 4d": 0.46, "Ir 5d": 0.64, "Cu 3d": 0.13, "Ge 4s": 0.046, "Ge 4p": 0.44}}, "ground_state": {"method": "r²SCAN", "program": "our DFT code", "energy_above_hull_meV_per_atom": 96, "magnetic_order": "none"}, "notes_on_the_results": {"notes": ["Within 1.5 eV of the Fermi level the density of states, per eV and atom and averaged over about 0.1 eV, is highest (0.64) at +0.20 eV. Within 1.5 eV of the Fermi level it is lowest (0.30) at +1.45 eV."]}, "run_times": {"this_property": ["Our DFT code, r²SCAN single point with density of states, 2 runs (10 atoms, 256 k-points, 1,575-point k-mesh for the density of states): 31 s each on 16 vCPUs (AMD EPYC).", "Of these, the runs added for the analysis of the shells (methods run: r²SCAN) used 8.3 vCPU-minutes.", "Of these, the runs added for the analysis of the Fermi level (methods run: r²SCAN) used 8.3 vCPU-minutes.", "A calculation may also rest on runs that weren't added for it."]}}